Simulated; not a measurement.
{"material": "amorphous Si₅₇H₃₀N₁₃ at 2.088 g/cm³", "nominal_atomic_percent": {"H": 30.0, "N": 13.0, "Si": 57.0}, "how_its_cells_were_made": "Learned potentials (NEPs) cooled 6 melts of about 129 atoms (starting temperature 2800 to 3100 K) at 6.2 to 26 K/ps, at the stated density. Of several coolings of each, the amorphous one of lowest energy was annealed by the learned potential PET-MAD. The amorphous ones were 6 from NEP89. VASP, in r²SCAN+rVV10 without spin, then relaxed each glass's atoms at 0 K. Springs hindered gas molecules from forming while it was hot. The density is an input. So fast a quench leaves far more dangling bonds than a real film has, and the composition may really crystallise or unmix.", "cell": "Number 3 of 6. One cell's values scatter about the glass's.", "atoms_in_the_cell": {"H": 39, "N": 17, "Si": 74}, "structure": {"method": "A learned potential's quench, last relaxed in r²SCAN+rVV10 by our DFT code.", "cubic_cell_side_angstrom": 12.328, "positions_angstrom": {"H": [[4.53, 2.17, 11.71], [4.67, 9.73, 8.85], [5.77, 5.82, 9.59], [5.72, 8.39, 6.41], [1.71, 4.65, 4.76], [7.37, 9.32, 6.77], [6.64, 0.26, 6.42], [3.02, 0.97, 7.05], [5.88, 4.04, 11.77], [1.12, 1.53, 8.84], [6.77, 7.95, 11.73], [5.43, 10.6, 6.96], [3.42, 2.91, 3.28], [1.5, 9.38, 6.45], [3.49, 0.47, 9.38], [2.29, 11.53, 7.11], [4.13, 4.34, 4.74], [0.66, 2.55, 7.28], [1.94, 9.09, 0.77], [0.11, 3.72, 3.87], [7.75, 10.87, 12.1], [2.5, 2.42, 5.46], [6.58, 3.41, 3.42], [3.63, 11.47, 0.01], [5.36, 3.37, 9.59], [8.85, 7.78, 0.81], [4.91, 0.98, 4.81], [8.07, 8.96, 10.57], [8.27, 9.16, 1.46], [2.59, 10.81, 4.9], [5.75, 7.75, 7.88], [1.73, 4.0, 2.7], [7.47, 8.66, 4.63], [1.57, 7.45, 7.58], [6.09, 3.04, 5.44], [5.79, 5.18, 2.88], [3.26, 8.72, 7.23], [0.69, 11.91, 5.25], [7.24, 12.33, 4.11]], "N": [[5.75, 7.74, 2.95], [3.35, 6.15, 2.68], [3.57, 6.19, 8.22], [4.84, 9.13, 0.73], [1.4, 1.26, 3.37], [3.76, 3.92, 1.04], [5.45, 7.54, 6.92], [4.42, 7.74, 10.58], [3.33, 8.91, 3.3], [5.47, 10.84, 2.85], [4.08, 0.64, 4.31], [2.36, 1.49, 0.68], [3.2, 6.75, 5.39], [5.13, 6.29, 0.57], [3.65, 5.04, 10.8], [2.82, 11.52, 2.38], [4.91, 1.12, 1.67]], "Si": [[8.07, 2.97, 0.76], [8.92, 4.86, 11.71], [0.42, 1.19, 10.1], [10.38, 0.25, 3.87], [1.94, 4.59, 10.91], [10.21, 12.03, 1.46], [10.46, 9.19, 6.13], [6.59, 6.18, 6.23], [8.62, 9.88, 9.53], [1.27, 2.38, 11.92], [11.9, 7.61, 12.02], [11.88, 2.07, 6.41], [0.89, 4.65, 8.8], [2.29, 10.3, 3.55], [8.59, 8.82, 7.46], [11.41, 10.85, 7.47], [12.32, 11.51, 0.69], [5.34, 7.78, 12.07], [7.38, 11.86, 9.35], [3.64, 7.34, 6.94], [4.36, 12.19, 2.8], [7.02, 7.35, 4.1], [2.48, 4.9, 1.81], [1.68, 9.73, 9.68], [10.02, 3.41, 6.13], [11.12, 3.98, 9.58], [2.96, 4.57, 7.72], [11.54, 7.12, 5.96], [8.78, 5.87, 3.67], [9.59, 2.48, 4.03], [10.9, 10.19, 9.64], [6.6, 1.0, 1.1], [4.67, 4.78, 12.17], [1.34, 10.46, 7.47], [9.75, 5.69, 5.81], [0.27, 7.22, 3.86], [10.85, 6.02, 2.57], [4.88, 9.21, 2.48], [7.98, 3.71, 2.99], [8.97, 1.06, 8.54], [6.32, 3.81, 6.69], [0.31, 11.35, 10.73], [10.29, 0.37, 6.71], [11.28, 4.42, 11.85], [3.94, 9.35, 10.1], [0.19, 0.81, 4.55], [7.08, 11.63, 2.8], [9.86, 6.74, 0.5], [11.69, 2.64, 0.9], [8.85, 10.28, 2.23], [4.73, 3.14, 8.26], [3.91, 2.18, 0.75], [2.85, 1.86, 4.13], [6.68, 11.8, 11.62], [8.33, 3.18, 7.76], [4.34, 6.23, 9.76], [5.03, 6.29, 2.28], [2.99, 4.99, 5.43], [0.47, 9.29, 1.01], [10.32, 10.2, 4.03], [2.7, 7.33, 3.78], [4.08, 0.93, 8.08], [11.29, 3.71, 2.92], [0.82, 5.73, 0.22], [10.48, 1.77, 10.15], [9.83, 1.54, 0.12], [1.66, 0.39, 1.84], [5.89, 11.9, 7.51], [12.2, 8.24, 9.81], [8.45, 6.5, 7.59], [0.1, 9.44, 3.27], [4.7, 10.53, 11.95], [8.98, 4.91, 9.26], [0.31, 6.79, 8.03]]}}, "density": {"method": "It's an input.", "g_per_cm3": 2.09}, "pressure": {"method": "The static pressure at that density, in r²SCAN+rVV10 by our DFT code.", "known_error": "It was within 1.5 GPa of VASP's in 19 films. It depends on the quench, and isn't a prediction of a deposited film's stress.", "gpa": 1.1}, "thermal_conductivity": {"method": "Calculated by the harmonic theory of Allen and Feldman, in r²SCAN+rVV10 without spin, by our plane-wave PAW DFT code. That relaxed the cell's atoms again at its volume, to 0.003 eV/Å, and found its force constants by perturbation theory, at 500 eV and the k-point (¼, ¼, ¼). They were interpolated to 4×4×4 wavevectors, with the long-ranged forces of the Born charges. A mode's diffusivity sums its couplings to the others by the heat flux, and we gave that sum's delta function a Gaussian's standard deviation of 1.2 meV, which is four spacings of the lower half of the modes. The modes have Bose–Einstein statistics, and the structure is frozen at every temperature. Anharmonicity, the long free paths of sound waves, any electrons' heat and a film's interfaces are left out.", "known_error": "It failed its check, and can read far too low. For 17 films of silicon nitride, silicon and carbon at room temperature, it gave a median 0.7 of the measured value, and 0.4 to 1.0 for eight in ten. It told them apart no better than one constant does. Hydrogenated silicon came out at a third of the measured value, and a bulk diamond-like carbon at under a tenth. Three carbon films read 0.8 to 1.5 at room temperature, and 0.4 to 0.9 at 100 K.", "at_300_k_w_per_m_k": 0.558, "along_x_y_and_z_at_300_k_w_per_m_k": [0.46, 0.628, 0.585], "by_temperature_w_per_m_k": {"100 K": 0.323, "150 K": 0.424, "200 K": 0.487, "250 K": 0.529, "300 K": 0.558, "400 K": 0.593, "500 K": 0.613, "600 K": 0.625}}, "dielectric_response": {"method": "Perturbation theory in r²SCAN+rVV10 by our DFT code, on a shifted 2×2×2 mesh, with the ions' part from the harmonic modes at Γ. One soft mode can dominate that part in a cell.", "known_error": "These weren't checked against measurements, and defect levels in a quenched cell's gap can inflate them. In 16 cells the electronic constant was a median 7% above that of a method in VASP, and the static one 11%.", "electronic_dielectric_constant": 8.42, "static_dielectric_constant": 10.6, "mean_born_charges_e": {"H": -0.47, "N": -2.89, "Si": 0.91}}, "run_times": ["r²SCAN+rVV10 relaxation, perturbation theory with a field and Allen–Feldman sums in our DFT code (130 atoms): 1,868 s on 16 vCPUs (AMD EPYC)."]}